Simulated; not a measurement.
{"formula": "V5WAl2", "space_group": "P-4m2", "property": "magnetic ground state among collinear orders", "method": {"name": "r²SCAN", "program": "dft", "known_error": "On metals of V to Ni other than oxides and halides in our tests, it told rightly whether a magnet has a net moment or is an antiferromagnet in 82 of 96, made strong magnets' net moments 14% too large on average, and gave moments to 13 of 22 that have no magnetic order. Its competing phases and elements may have used any of our builds. Put on one zero, their energies agreed within 0.13 meV per atom in nine of ten, but about one magnetic run in fifty ended in another state."}, "notes": ["The moments are spins alone, and a site's is that within a sphere whose radius is about 0.4 of its atom's shortest bond.", "A label such as V1 counts that element's sites, in the structure's order.", "The values with spin–orbit coupling rest on a further run, with no atom moved and the spins started along c. All the others leave it out.", "Plain r²SCAN's moments in the antiferromagnetic metals that we tested were about right where the measured ones are large, but 1 to 2 μB too high where those are about 2 μB or less. Plain r²SCAN also gives moments, small or large, to many metals that have no magnetic order."], "caution": "Some of these results are doubtful; see the notes after them.", "structure": {"cell": {"a": 4.753, "c": 4.965}, "sites": [["V", "1a", 0, 0, 0], ["V", "4k", 0.2384, 0.5, 0.2616], ["W", "1d", 0, 0, 0.5], ["Al", "2g", 0, 0.5, 0.7599]], "relaxed_in": "r²SCAN", "starting_structure": "a calculated one from the Open Quantum Materials Database"}, "values": {"magnetic_order": "antiferromagnetic", "kind_of_order_is_decided_in_this_method": true, "net_moment_μB_per_formula_unit": 0.0, "site_moments_μB": {"V1": [0.71, -0.71], "W": [0.06, -0.06]}, "with_spin_orbit": {"sizes_of_spin_moments_μB": {"V": {"from": 0.0, "to": 0.69}}}, "without_it_on_the_same_k_points": {"sizes_of_spin_moments_μB": {"V": {"from": 0.0, "to": 0.7}}}, "list_of_orders": [{"order": "the ground state's order (spins opposed in all of the V1–V1 pairs at 4.75 Å and none at 4.96 Å)", "energy_meV_per_magnetic_atom": -11.9}, {"order": "spins opposed in all of the V1–V1 pairs at 4.75 Å and all at 4.96 Å (0.4 μB on V)", "energy_meV_per_magnetic_atom": -5.8}, {"order": "spins opposed in half of the V1–V1 pairs at 4.75 Å and none at 4.96 Å (0.5 μB on V)", "energy_meV_per_magnetic_atom": -2.9}, {"order": "no moments", "energy_meV_per_magnetic_atom": 0}]}, "ground_state": {"method": "r²SCAN", "program": "dft", "energy_above_hull_meV_per_atom": 84}, "notes_on_the_results": {"notes": ["By their coarse meshes of k-points, the list's energies can be several meV off.", "Spins are opposed in all of the V1–V1 pairs at 4.75 Å and in none at 4.96 Å. The spins form alternating (110) layers, 3.4 Å apart.", "This is the lowest state found from 11 collinear starts. The list's distances and energies, per magnetic atom, are from rougher runs with fewer k-points, on the structure relaxed from parallel spins. With the two compared states relaxed and with the full k-points, this state lies 11.0 meV per magnetic atom below the state without moments. The atoms that count as magnetic here are 1/5 of the V."]}}